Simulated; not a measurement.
{"material": "amorphous SiO₂/largely crystalline HfO₂ with an oxide layer of Hg, at 3.6×10¹⁴ cations/cm²", "family": "thinner and thicker dipole layers between amorphous silica and largely crystalline hafnia", "design": {"dopant": "Hg", "codopant": null, "share": 50, "cations": 4}, "added_cations_1e14_per_cm2": {"Hg": 3.63}, "method": "Learned potentials made this structure. NEP89 quenched the two films, and PET-MAD relaxed them, and then, with every mass set to 25 u, melted the middle of the stack at 5000 K, held it at 3200 K for 4.5 ps, cooled it to 1400 K in 9 ps and then to 100 K, and relaxed it. r²SCAN at 500 eV (PAW, Γ point, dipole correction) then relaxed it for up to 12 steps, towards 0.12 eV/Å. Atoms tagged 0 stayed where the potentials put them, and those tagged 2 moved as one body. The undoped stacks' and crystalline oxides' values were calculated beforehand in the DFT code, with the same PAW files. A threshold shift is the vacuum step of a blank, which is the same stack with a layer of HfO₂, less this stack's. The blank's layer has as many cations as this one. What HSE06 adds to the blank is taken from a blank with eight. No cell was tested for whether bonds still join the silica to the hafnia.", "check_against_measurements": "At this dose the method failed its check. With La, Al and Y, mean shifts from the blank were 0.165 V off, where predicting no shift gives 0.166, though the three came out in the measured order. From the stack with no layer, which wasn't the check's zero, they were 0.05 V off. The measured values were interpolated or scaled from other doses, and the other elements and quantities are unchecked at this one. No measured shift was compared for Hg.", "limits": "There is no silicon channel, gate metal or fixed charge, and the layer was put at the interface by hand. The potentials have no explicit long-range electrostatics. PET-MAD's energies favour large dipoles more than r²SCAN's do, so it probably exaggerates differences between layers. The slab's free faces can set its gap. The melt's height is fixed by an assumed volume for each oxide, which the added thickness mostly repeats.", "note": "This is one small glass. Its step scatters from glass to glass by 0.6 to 1.2 V, depending on the layer, so only the mean of many is a prediction. A state's shares are as the DFT code divides it among the atoms, and another division would give other shares.", "zero_of_the_shifts": "The blank only adds HfO₂ to HfO₂, which should shift nothing, yet its vacuum step lies 0.21 ± 0.05 V from that of the stack with no layer, for an unknown cause. So the zero of these shifts is unsure by about that much, and those from the blank were mostly more negative than the measured ones.", "threshold_shift_of_all_cells_V": {"mean": -0.625, "standard_error": 0.087, "cells": 96, "mean_from_the_stack_with_no_layer": -0.365}, "r2SCAN": {"vacuum_step_hafnia_less_silica_eV": -0.015, "slab_gap_eV": 0.971, "highest_filled_state_shares": {"Si": 0.0, "O": 0.95, "Hf": 0.05, "Hg": 0.0}, "lowest_empty_state_shares": {"Si": 0.05, "O": 0.47, "Hf": 0.0, "Hg": 0.48}, "threshold_shift_V": -1.426, "largest_force_left_eV_per_angstrom": 0.733, "dopants": {"Hg": {"effective_coordination_number": 2.08, "oxygen_bond_angstrom": 2.067, "share_of_its_oxygens_on_Si": 0.71, "share_of_its_oxygens_on_Hf": 0.43}}, "Si_O_Si_bridges": 43, "oxygens_on_one_Si": 10, "O_O_bonds": 0}, "structure_from_the_learned_potentials": {"cell_angstrom": [10.5, 10.5, 28.0], "elements": "Si Si Si O O Si O Si O O O O O Si O Si O Si O O O Si O O Si O O O O O Si Si Si O Si Si O Si O O O O Si O Si O O O O O Si Si O O O Si Si O O O Si O O Si O O O O O O O O O O Hf O Hf Hf Hf O O Hf O O O O O O Hf Hf O Hf Hf O O Hf Hf O O Hf Hf Hf O O O Hf O Hf O Hf Hf O O O O O Hf O O Hf O O O O O O O O O O Hf O O O O O Hf O O Hf O O O Hf Hg O O Hg Hg O Hg O", "tags": "01111111100001010101110111110010001100111110011111000000000100001001011121112222112112211221212212122121211122121112112211112121121122212122222111111111", "positions_angstrom": [[6.223, 4.49, 6.594], [5.65, 4.293, 9.605], [9.626, 1.655, 10.472], [2.719, 1.215, 12.748], [0.773, 4.638, 12.547], [2.797, 5.468, 9.76], [1.326, 4.908, 9.167], [1.946, 5.742, 12.76], [2.484, 6.117, 11.237], [4.187, 0.811, 5.944], [7.568, 8.087, 6.045], [6.368, 3.982, 8.122], [7.666, 4.291, 5.846], [6.132, 7.941, 14.384], [9.73, 7.758, 7.526], [3.5, 0.329, 11.688], [4.166, 2.169, 8.138], [6.884, 3.654, 12.258], [9.373, 4.705, 7.781], [0.455, 0.795, 10.092], [4.692, 10.054, 12.448], [5.837, 9.19, 11.716], [4.89, 8.663, 6.399], [1.431, 6.887, 13.805], [8.679, 1.45, 13.472], [6.045, 5.833, 9.969], [5.554, 4.236, 12.936], [6.88, 10.073, 10.852], [3.679, 10.112, 8.237], [10.27, 10.38, 7.254], [7.426, 0.057, 9.409], [9.988, 9.17, 8.268], [6.169, 7.696, 6.854], [6.127, 0.39, 8.419], [5.256, 7.164, 9.492], [4.732, 5.034, 14.053], [9.416, 6.224, 5.497], [9.2, 7.764, 5.992], [9.896, 3.25, 10.161], [7.34, 2.317, 13.066], [5.226, 9.002, 15.158], [10.45, 8.947, 11.297], [1.005, 9.763, 10.387], [8.571, 9.499, 8.945], [10.389, 3.931, 8.793], [5.074, 8.205, 10.686], [8.3, 1.403, 9.577], [6.409, 3.357, 10.696], [3.732, 6.681, 9.009], [8.365, 0.074, 14.259], [9.216, 4.729, 6.15], [3.746, 9.859, 6.617], [6.428, 7.874, 8.478], [5.076, 3.48, 5.989], [2.205, 9.547, 6.077], [0.645, 10.102, 5.921], [0.906, 2.618, 6.251], [0.977, 9.071, 8.888], [0.717, 1.18, 5.449], [3.985, 4.29, 9.76], [3.995, 2.358, 6.518], [5.842, 6.102, 6.556], [2.51, 2.918, 6.126], [4.596, 0.791, 8.9], [4.287, 1.053, 10.44], [0.59, 2.769, 7.871], [10.373, 3.712, 5.575], [2.483, 9.771, 10.992], [10.183, 8.895, 5.226], [6.576, 8.364, 12.861], [8.074, 4.77, 12.286], [5.354, 6.525, 14.215], [9.772, 4.691, 20.952], [7.605, 7.74, 15.084], [10.006, 7.4, 18.593], [9.316, 0.929, 16.608], [1.023, 0.556, 21.245], [6.272, 8.464, 22.342], [2.768, 3.218, 22.344], [6.272, 9.938, 20.953], [4.001, 2.998, 18.121], [0.988, 6.607, 15.84], [6.271, 1.966, 20.759], [1.024, 0.564, 19.182], [4.373, 8.381, 18.233], [4.52, 1.921, 22.717], [1.022, 1.926, 22.717], [4.57, 0.629, 19.113], [8.628, 9.546, 16.158], [9.772, 3.22, 22.344], [2.773, 9.941, 20.959], [9.803, 1.401, 18.456], [6.269, 3.216, 22.344], [6.263, 6.08, 17.095], [1.022, 7.174, 22.718], [9.775, 8.469, 22.346], [8.036, 4.909, 17.428], [2.772, 1.968, 20.759], [9.432, 9.169, 17.994], [4.521, 0.554, 21.244], [4.519, 5.803, 21.238], [4.935, 9.901, 16.898], [6.275, 7.214, 20.755], [1.027, 2.327, 17.335], [8.018, 1.921, 22.716], [10.159, 3.132, 15.968], [4.526, 5.942, 19.098], [2.647, 1.49, 18.251], [8.023, 7.171, 22.711], [1.021, 5.808, 21.242], [6.192, 7.41, 18.552], [1.018, 4.368, 22.771], [0.762, 4.689, 15.546], [6.461, 3.766, 18.056], [9.234, 3.346, 17.944], [4.52, 4.362, 22.765], [4.621, 4.696, 17.328], [1.057, 6.126, 19.222], [9.778, 1.97, 20.761], [2.772, 8.467, 22.344], [1.289, 7.904, 17.469], [6.134, 0.956, 16.861], [6.861, 8.902, 17.442], [7.921, 0.973, 19.142], [8.02, 4.364, 22.767], [8.08, 6.344, 19.052], [9.774, 9.941, 20.958], [8.442, 4.277, 15.618], [3.219, 5.079, 13.521], [6.271, 4.688, 20.952], [2.77, 7.093, 18.547], [4.796, 4.252, 15.44], [4.523, 7.169, 22.711], [2.77, 7.218, 20.757], [9.782, 7.22, 20.758], [2.923, 5.946, 16.901], [8.02, 5.803, 21.24], [10.206, 8.469, 15.306], [2.768, 4.69, 20.956], [8.021, 0.553, 21.244], [4.524, 9.611, 22.769], [8.02, 9.613, 22.77], [1.024, 9.616, 22.774], [6.129, 1.864, 18.579], [10.303, 8.852, 13.303], [3.159, 0.273, 16.854], [9.861, 2.282, 14.214], [8.239, 5.927, 14.025], [1.618, 2.845, 12.637], [9.377, 1.237, 11.993], [9.138, 6.488, 10.705], [9.683, 6.31, 16.963]]}, "structure_after_r2SCAN": {"cell_angstrom": [10.5, 10.5, 28.0], "elements": "Si Si Si O O Si O Si O O O O O Si O Si O Si O O O Si O O Si O O O O O Si Si Si O Si Si O Si O O O O Si O Si O O O O O Si Si O O O Si Si O O O Si O O Si O O O O O O O O O O Hf O Hf Hf Hf O O Hf O O O O O O Hf Hf O Hf Hf O O Hf Hf O O Hf Hf Hf O O O Hf O Hf O Hf Hf O O O O O Hf O O Hf O O O O O O O O O O Hf O O O O O Hf O O Hf O O O Hf Hg O O Hg Hg O Hg O", "tags": "01111111100001010101110111110010001100111110011111000000000100001001011121112222112112211221212212122121211122121112112211112121121122212122222111111111", "positions_angstrom": [[6.223, 4.49, 6.594], [5.707, 4.367, 9.618], [9.597, 1.644, 10.496], [2.614, 1.347, 12.655], [0.864, 4.942, 12.554], [2.841, 5.489, 9.736], [1.327, 4.923, 9.208], [2.16, 5.923, 12.756], [2.578, 6.238, 11.181], [4.187, 0.811, 5.944], [7.568, 8.087, 6.045], [6.368, 3.982, 8.122], [7.666, 4.291, 5.846], [6.161, 8.199, 14.34], [9.73, 7.758, 7.526], [3.413, 0.384, 11.691], [4.166, 2.169, 8.138], [7.205, 4.085, 12.195], [9.373, 4.705, 7.781], [0.345, 0.652, 10.162], [4.62, 10.12, 12.435], [5.74, 9.26, 11.653], [4.89, 8.663, 6.399], [1.718, 7.084, 13.816], [8.836, 1.748, 13.513], [6.029, 5.918, 9.975], [5.968, 4.808, 12.912], [6.834, 10.122, 10.831], [3.679, 10.112, 8.237], [10.27, 10.38, 7.254], [7.42, 0.066, 9.397], [9.988, 9.17, 8.268], [6.169, 7.696, 6.854], [6.127, 0.39, 8.419], [5.223, 7.215, 9.461], [4.926, 5.286, 14.042], [9.416, 6.224, 5.497], [9.2, 7.764, 5.992], [9.939, 3.227, 10.168], [7.656, 2.817, 13.095], [5.378, 9.336, 15.125], [10.442, 8.656, 11.296], [0.964, 9.658, 10.413], [8.571, 9.499, 8.945], [10.389, 3.931, 8.793], [4.965, 8.313, 10.594], [8.292, 1.416, 9.574], [6.592, 3.574, 10.739], [3.735, 6.68, 8.923], [8.409, 0.446, 14.346], [9.216, 4.729, 6.15], [3.746, 9.859, 6.617], [6.428, 7.874, 8.478], [5.076, 3.48, 5.989], [2.205, 9.547, 6.077], [0.645, 10.102, 5.921], [0.906, 2.618, 6.251], [0.977, 9.071, 8.888], [0.717, 1.18, 5.449], [4.034, 4.313, 9.782], [3.995, 2.358, 6.518], [5.842, 6.102, 6.556], [2.51, 2.918, 6.126], [4.596, 0.791, 8.9], [4.197, 1.051, 10.419], [0.59, 2.769, 7.871], [10.373, 3.712, 5.575], [2.384, 9.745, 11.11], [10.183, 8.895, 5.226], [6.5, 8.401, 12.751], [8.416, 5.191, 12.183], [5.289, 6.829, 14.399], [10.128, 4.938, 20.89], [7.696, 8.106, 14.91], [10.349, 7.692, 18.528], [9.658, 1.265, 16.578], [1.378, 0.803, 21.183], [6.627, 8.711, 22.28], [3.123, 3.465, 22.282], [6.627, 10.185, 20.891], [4.388, 3.23, 18.083], [1.392, 6.707, 15.865], [6.627, 2.213, 20.697], [1.408, 0.766, 19.124], [4.694, 8.6, 18.182], [4.875, 2.168, 22.655], [1.377, 2.173, 22.655], [4.945, 0.834, 19.011], [8.741, 9.984, 16.23], [10.127, 3.467, 22.282], [3.128, 10.188, 20.896], [10.188, 1.598, 18.478], [6.624, 3.463, 22.282], [6.66, 6.265, 17.033], [1.377, 7.421, 22.656], [10.13, 8.716, 22.284], [8.431, 5.087, 17.518], [3.128, 2.215, 20.697], [9.741, 9.476, 17.983], [4.877, 0.801, 21.182], [4.875, 6.05, 21.176], [5.216, 10.168, 16.925], [6.63, 7.461, 20.693], [1.395, 2.565, 17.322], [8.373, 2.168, 22.653], [10.517, 3.262, 15.961], [4.872, 6.167, 19.008], [3.019, 1.754, 18.247], [8.378, 7.418, 22.649], [1.376, 6.054, 21.179], [6.508, 7.6, 18.512], [1.373, 4.615, 22.709], [1.125, 4.824, 15.497], [6.829, 3.964, 17.999], [9.637, 3.562, 17.945], [4.876, 4.609, 22.703], [4.999, 4.901, 17.272], [1.381, 6.375, 19.147], [10.133, 2.217, 20.699], [3.128, 8.714, 22.282], [1.632, 8.142, 17.41], [6.638, 1.072, 16.839], [7.162, 9.087, 17.414], [8.29, 1.186, 19.086], [8.375, 4.611, 22.705], [8.435, 6.587, 18.993], [10.13, 10.188, 20.895], [8.76, 4.403, 15.624], [3.445, 5.166, 13.388], [6.626, 4.935, 20.89], [3.101, 7.313, 18.515], [5.037, 4.412, 15.364], [4.878, 7.416, 22.649], [3.126, 7.465, 20.695], [10.138, 7.467, 20.696], [3.234, 6.14, 16.855], [8.376, 6.05, 21.178], [10.296, 8.866, 15.378], [3.124, 4.937, 20.894], [8.377, 0.8, 21.182], [4.879, 9.858, 22.707], [8.376, 9.86, 22.708], [1.379, 9.863, 22.712], [6.514, 2.067, 18.533], [10.311, 9.004, 13.381], [3.504, 0.606, 16.777], [10.158, 2.479, 14.134], [8.404, 6.212, 14.627], [1.598, 3.05, 12.626], [9.368, 1.282, 12.025], [9.69, 6.592, 11.46], [10.042, 6.515, 16.915]]}, "run_times": ["melt and quench of 2 cells with the learned potential PET-MAD, 64 runs (152 atoms): 1,968 to 5,319 s each on 4 vCPUs (AMD EPYC, Intel Xeon).", "r²SCAN relaxation, 122 runs (152 atoms): 125 to 1,780 s each on 16 vCPUs (AMD EPYC, Intel Xeon).", "HSE06 single point, 4 runs (152 atoms): 335 to 426 s each on 16 vCPUs (AMD EPYC)."]}